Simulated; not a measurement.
{"formula": "Ag2AlBS4", "space_group": "I-4", "property": "electric field gradients and quadrupole couplings", "method": {"name": "r²SCAN", "program": "dft", "known_error": "In our tests on 74 crystals, 83 quadrupole couplings of various elements lay typically 10% from the measured ones, and within 25% four times in five, though small ones can be far off."}, "notes": ["The gradients are for atoms at rest. Vzz is the tensor's principal value of largest size. A coupling is the size of eQVzz/h, for the isotope's tabulated quadrupole moment Q (Stone, IAEA, INDC(NDS)-0833, 2021). A site's number counts its element's sites in the structure's order.", "The remaining notes are on the crystal's structure and ground state.", "r²SCAN puts Cu's and Ag's filled d levels too high, so such a compound's gap is typically 0.6 to 1.1 eV too narrow, and can close."], "values": {"sites": {"Ag1": {"Vzz_1e21_V_per_m2": 4.62, "asymmetry": 0.0}, "Ag2": {"Vzz_1e21_V_per_m2": 10.6, "asymmetry": 0.0}, "Al": {"Vzz_1e21_V_per_m2": -0.154, "asymmetry": 0.0, "Vzz_axis": "along c", "isotope": "27Al", "quadrupole_coupling_size_MHz": 0.548, "highest_NQR_line_MHz": 0.164}, "B": {"Vzz_1e21_V_per_m2": -0.011, "asymmetry": 0.0, "isotope": "11B", "quadrupole_coupling_size_MHz": 0.011, "highest_NQR_line_MHz": 0.005}, "S": {"Vzz_1e21_V_per_m2": 9.63, "asymmetry": 0.64, "isotope": "33S", "quadrupole_coupling_size_MHz": 16.2, "highest_NQR_line_MHz": 8.62}}}, "structure": {"cell": {"a": 5.59, "c": 9.546}, "sites": [["Ag", "2a", 0, 0, 0], ["Ag", "2c", 0, 0.5, 0.25], ["Al", "2b", 0, 0, 0.5], ["B", "2d", 0, 0.5, 0.75], ["S", "8g", 0.1821, 0.2784, 0.6353]], "relaxed_in": "r²SCAN", "starting_structure": "a calculated one from the Alexandria database"}, "ground_state": {"method": "r²SCAN", "program": "dft", "energy_above_hull_meV_per_atom": 28, "magnetic_order": "none"}, "notes_on_the_results": {"notes": ["By Löwdin's projections, Al's p orbital along the axis of Vzz holds 0.56 electrons, and the two across it 0.55 each on average. These counts move charge from anions to cations, so they compare only between sites with like neighbours, and to about 0.03 electron. In our tests an imbalance of under 0.2 electron followed the gradient poorly."]}, "run_times": {"this_property": ["r²SCAN single point with electric field gradients (8 atoms, 245 k-points): 8 s on 4 vCPUs (AMD EPYC).", "r²SCAN single point (8 atoms, 245 k-points): 10 s on 4 vCPUs (AMD EPYC).", "Together these used 72 vCPU-seconds."]}}